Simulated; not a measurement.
{"material": "MgS/In₀.₅Al₀.₅P on GaAs(110)", "family": "junctions between semiconductors of different families", "design": {"substrate": "GaAs", "face": "110", "first": "MgS", "second": "In0.5Al0.5P"}, "junction": "MgS/In₀.₅Al₀.₅P on GaAs(110)", "substrate": "GaAs", "face": "110", "method": "VASP 6.6.1. Each layer is strained to the substrate's lattice and relaxed in r²SCAN+rVV10. Its band edges are HSE06's, plus the shift that spin–orbit coupling gives the valence edge in r²SCAN. A superlattice of the two, relaxed in r²SCAN, lines them up. An alloy's conduction edge is the centre of its lowest unfolded valley. In the second layer, high levels have a lower weight in that centre, which falls to nothing between 1.2 and 1.6 eV above the mean energy of the lower half of the valley's weight. In the second layer, the small cell gives only each valley's mean over its equivalent points, which is split as the same strain splits it in the parent crystals, by their HSE06 runs. A parent with no gap, or with no run under this sign of strain, takes a similar crystal's splitting. An alloy's valence edge comes from the centre of its cell's three top levels, split again by the standard three-band formula, with its parents' calculated splitting under this strain and the cell's own strength of spin–orbit coupling.", "check_against_measurements": {"summary": "Against 14 measured junctions between families, the barrier for holes missed by 0.38 eV on average and by up to 0.75. Ten have germanium or its tin alloy as one side, six of them from one laboratory, and all ten steps came out too large in size. Only two join a III–V to a II–VI, and both came out about 0.2 eV too small. The other two, with silicon and copper chloride, came out 0.6 eV too small, and silicon-rich layers were left out of these rules after that was seen. Ten were measured on (001), where the offset depends on the interface's make-up, and all were calculated on (110). Barriers for electrons missed by 0.34 on average, their changes were no better than predicting none, and the gaps weren't scored.", "properties": {"barrier for holes": {"bar": "missed, with values 0.38 eV off on average against a bar of 0.34, though its error in a change is 0.17 where predicting no change has 0.49", "least_change_taken_as_resolved": "0.65 eV"}}, "failed": {"barrier for electrons": "an error in a change of 0.34 eV, against a bar of 0.17 and 0.33 for predicting no change"}}, "limits": "The atoms are at rest and the interfaces abrupt. Each layer is taken as coherent and uniform, whether or not it could be grown so. This method's gaps are mostly too small, by up to about 0.3 eV in cubic III–V compounds, 0.5 in cubic II–VI ones and 0.9 in ZnO, so it can close a narrow gap that is really open. Real interfaces between families mix and dope each other, which is left out. Against the centre of the top levels in cells of 256 atoms, in r²SCAN without spin–orbit coupling, an alloy's valence edge was mostly within 0.04 eV, but up to 0.12 too low in alloys of very unlike anions, whose highest, partly localised level lay up to 0.18 above it. The small cell also mixes the valleys, so the conduction edge can lie 0.3 eV or more above the cell's lowest level, and is then uncertain by about 0.1. The check against measurements was made without the lower weight of high levels or the parents' splitting of the valleys, so it doesn't test those steps.", "definition": "A barrier is the step in energy that a carrier meets in passing from the first layer into the second, as the mean of the superlattice's two interfaces. For electrons it is the second layer's conduction edge less the first's, and for holes the first layer's valence edge less the second's.", "barriers_eV": {"HSE06": {"electrons": -0.295, "holes": -1.999}, "HSE06 with spin–orbit coupling": {"electrons": -0.295, "holes": -1.997}}, "alignment_as_calculated": "of type I, with both carriers in the second layer, though its smaller barrier is near enough to zero for the method's error to change the type", "first_layer": {"material": "MgS", "cell": "four atoms", "unstrained_a_by_Vegards_law_A": 5.647, "mean_strain_in_plane_percent": 0.07, "strain_along_growth_axis_percent": -0.15, "mean_tensile_stress_in_plane_GPa": -0.1, "mean_bond_lengths_A": {"Mg–S": 2.445}, "band_gap_eV": {"HSE06": 4.554, "HSE06 with spin–orbit coupling": 4.532}, "HSE06_valleys_above_conduction_edge_eV": {"Γ": [0.0], "X": [0.29, 0.29, 0.29], "Δ": [0.49, 0.49, 0.5], "L": [1.71, 1.71, 1.72, 1.72]}, "r2SCAN_splitting_of_top_two_valence_bands_eV": 0.009, "structure_before_relaxing": {"cell_A": [[3.996, 0.0, 0.0], [0.0, 5.651, 0.0], [0.0, 0.0, 3.991]], "symbols": ["Mg", "S", "Mg", "S"], "positions_A": [[0.0, 0.0, 0.998], [0.0, 1.413, 2.994], [1.998, 2.826, 2.994], [1.998, 4.238, 0.998]]}, "structure_after_relaxing": {"cell_A": [[3.996, 0.0, 0.0], [0.0, 5.651, 0.0], [0.0, 0.0, 3.987]], "symbols": ["Mg", "S", "Mg", "S"], "positions_A": [[-0.0, -0.001, 0.997], [0.0, 1.414, 2.99], [1.998, 2.824, 2.99], [1.998, 4.239, 0.997]]}}, "second_layer": {"material": "In0.5Al0.5P", "cell": "one special quasirandom structure of 32 atoms", "unstrained_a_by_Vegards_law_A": 5.674, "mean_strain_in_plane_percent": -0.41, "strain_along_growth_axis_percent": 0.04, "mean_tensile_stress_in_plane_GPa": -0.4, "mean_bond_lengths_A": {"Al–P": 2.375, "In–P": 2.532}, "band_gap_eV": {"HSE06": 2.26, "HSE06 with spin–orbit coupling": 2.24}, "HSE06_valleys_above_conduction_edge_eV": {"X": [0.03, 0.03, 0.0], "Δ": [0.14, 0.14, 0.11], "Γ": [0.38], "L": [0.57, 0.57, 0.5, 0.5]}, "splitting_of_top_two_valence_bands_from_its_parents_under_this_strain_eV": 0.027, "small_cells_own_highest_level_above_the_valence_edge_eV": 0.026, "structure_before_relaxing": {"cell_A": [[7.992, 0.0, 0.0], [0.0, 11.302, 0.0], [0.0, 0.0, 8.044]], "symbols": ["In", "P", "In", "P", "Al", "P", "In", "P", "In", "P", "In", "P", "In", "P", "Al", "P", "Al", "P", "In", "P", "Al", "P", "Al", "P", "In", "P", "Al", "P", "Al", "P", "Al", "P"], "positions_A": [[0.0, 0.0, 1.005], [0.0, 1.413, 3.016], [1.998, 2.826, 3.016], [1.998, 4.238, 1.005], [0.0, 0.0, 5.027], [0.0, 1.413, 7.038], [1.998, 2.826, 7.038], [1.998, 4.238, 5.027], [0.0, 5.651, 1.005], [0.0, 7.064, 3.016], [1.998, 8.476, 3.016], [1.998, 9.889, 1.005], [0.0, 5.651, 5.027], [0.0, 7.064, 7.038], [1.998, 8.476, 7.038], [1.998, 9.889, 5.027], [3.996, 0.0, 1.005], [3.996, 1.413, 3.016], [5.994, 2.826, 3.016], [5.994, 4.238, 1.005], [3.996, 0.0, 5.027], [3.996, 1.413, 7.038], [5.994, 2.826, 7.038], [5.994, 4.238, 5.027], [3.996, 5.651, 1.005], [3.996, 7.064, 3.016], [5.994, 8.476, 3.016], [5.994, 9.889, 1.005], [3.996, 5.651, 5.027], [3.996, 7.064, 7.038], [5.994, 8.476, 7.038], [5.994, 9.889, 5.027]]}, "structure_after_relaxing": {"cell_A": [[7.992, 0.0, 0.0], [0.0, 11.302, 0.0], [0.0, 0.0, 8.028]], "symbols": ["In", "P", "In", "P", "Al", "P", "In", "P", "In", "P", "In", "P", "In", "P", "Al", "P", "Al", "P", "In", "P", "Al", "P", "Al", "P", "In", "P", "Al", "P", "Al", "P", "Al", "P"], "positions_A": [[-0.037, -0.052, 0.966], [0.001, 1.291, 3.117], [2.036, 2.773, 3.048], [1.996, 4.236, 1.006], [-0.033, -0.045, 5.049], [-0.107, 1.407, 6.909], [2.035, 2.773, 6.989], [2.103, 4.352, 5.019], [-0.038, 5.708, 0.966], [-0.106, 7.181, 3.009], [2.036, 8.535, 3.047], [2.105, 9.888, 0.896], [-0.037, 5.708, 5.052], [0.001, 7.294, 7.023], [2.031, 8.537, 6.992], [1.998, 10.0, 5.133], [4.028, -0.058, 0.971], [3.998, 1.179, 3.01], [5.959, 2.774, 3.047], [5.992, 4.121, 0.897], [4.027, -0.051, 5.048], [4.109, 1.294, 7.022], [5.961, 2.774, 6.993], [5.88, 4.236, 5.132], [4.031, 5.709, 0.967], [4.11, 7.065, 3.118], [5.962, 8.524, 3.042], [5.88, 9.775, 1.003], [4.027, 5.704, 5.049], [3.998, 7.178, 6.91], [5.963, 8.531, 6.993], [5.992, 9.887, 5.019]]}}, "superlattice_before_relaxing": {"cell_A": [[7.992, 0.0, 0.0], [0.0, 11.302, 0.0], [0.0, 0.0, 32.003]], "symbols": ["Mg", "S", "Mg", "S", "Mg", "S", "Mg", "S", "Mg", "S", "Mg", "S", "Mg", "S", "Mg", "S", "Mg", "S", "Mg", "S", "Mg", "S", "Mg", "S", "Mg", "S", "Mg", "S", "Mg", "S", "Mg", "S", "Mg", "S", "Mg", "S", "Mg", "S", "Mg", "S", "Mg", "S", "Mg", "S", "Mg", "S", "Mg", "S", "Mg", "S", "Mg", "S", "Mg", "S", "Mg", "S", "Mg", "S", "Mg", "S", "Mg", "S", "Mg", "S", "In", "P", "In", "P", "Al", "P", "In", "P", "In", "P", "In", "P", "In", "P", "Al", "P", "Al", "P", "In", "P", "Al", "P", "Al", "P", "In", "P", "Al", "P", "Al", "P", "Al", "P", "In", "P", "In", "P", "Al", "P", "In", "P", "In", "P", "In", "P", "In", "P", "Al", "P", "Al", "P", "In", "P", "Al", "P", "Al", "P", "In", "P", "Al", "P", "Al", "P", "Al", "P"], "positions_A": [[0.0, 11.301, 0.997], [0.0, 1.414, 2.99], [1.998, 2.824, 2.99], [1.998, 4.239, 0.997], [0.0, 11.301, 4.984], [0.0, 1.414, 6.977], [1.998, 2.824, 6.977], [1.998, 4.239, 4.984], [0.0, 11.301, 8.971], [0.0, 1.414, 10.964], [1.998, 2.824, 10.964], [1.998, 4.239, 8.971], [0.0, 11.301, 12.958], [0.0, 1.414, 14.951], [1.998, 2.824, 14.951], [1.998, 4.239, 12.958], [0.0, 5.65, 0.997], [0.0, 7.065, 2.99], [1.998, 8.475, 2.99], [1.998, 9.89, 0.997], [0.0, 5.65, 4.984], [0.0, 7.065, 6.977], [1.998, 8.475, 6.977], [1.998, 9.89, 4.984], [0.0, 5.65, 8.971], [0.0, 7.065, 10.964], [1.998, 8.475, 10.964], [1.998, 9.89, 8.971], [0.0, 5.65, 12.958], [0.0, 7.065, 14.951], [1.998, 8.475, 14.951], [1.998, 9.89, 12.958], [3.996, 11.301, 0.997], [3.996, 1.414, 2.99], [5.994, 2.824, 2.99], [5.994, 4.239, 0.997], [3.996, 11.301, 4.984], [3.996, 1.414, 6.977], [5.994, 2.824, 6.977], [5.994, 4.239, 4.984], [3.996, 11.301, 8.971], [3.996, 1.414, 10.964], [5.994, 2.824, 10.964], [5.994, 4.239, 8.971], [3.996, 11.301, 12.958], [3.996, 1.414, 14.951], [5.994, 2.824, 14.951], [5.994, 4.239, 12.958], [3.996, 5.65, 0.997], [3.996, 7.065, 2.99], [5.994, 8.475, 2.99], [5.994, 9.89, 0.997], [3.996, 5.65, 4.984], [3.996, 7.065, 6.977], [5.994, 8.475, 6.977], [5.994, 9.89, 4.984], [3.996, 5.65, 8.971], [3.996, 7.065, 10.964], [5.994, 8.475, 10.964], [5.994, 9.89, 8.971], [3.996, 5.65, 12.958], [3.996, 7.065, 14.951], [5.994, 8.475, 14.951], [5.994, 9.89, 12.958], [7.955, 11.25, 16.914], [0.001, 1.291, 19.065], [2.036, 2.773, 18.996], [1.996, 4.236, 16.954], [7.959, 11.257, 20.997], [7.885, 1.407, 22.857], [2.035, 2.773, 22.937], [2.103, 4.352, 20.967], [7.954, 5.708, 16.914], [7.886, 7.181, 18.957], [2.036, 8.535, 18.995], [2.105, 9.888, 16.844], [7.955, 5.708, 21.0], [0.001, 7.294, 22.971], [2.031, 8.537, 22.94], [1.998, 10.0, 21.081], [4.028, 11.244, 16.919], [3.998, 1.179, 18.958], [5.959, 2.774, 18.995], [5.992, 4.121, 16.845], [4.027, 11.251, 20.996], [4.109, 1.294, 22.97], [5.961, 2.774, 22.941], [5.88, 4.236, 21.08], [4.031, 5.709, 16.915], [4.11, 7.065, 19.066], [5.962, 8.524, 18.99], [5.88, 9.775, 16.951], [4.027, 5.704, 20.997], [3.998, 7.178, 22.857], [5.963, 8.531, 22.941], [5.992, 9.887, 20.967], [7.955, 11.25, 24.941], [0.001, 1.291, 27.093], [2.036, 2.773, 27.024], [1.996, 4.236, 24.981], [7.959, 11.257, 29.025], [7.885, 1.407, 30.884], [2.035, 2.773, 30.965], [2.103, 4.352, 28.994], [7.954, 5.708, 24.941], [7.886, 7.181, 26.984], [2.036, 8.535, 27.023], [2.105, 9.888, 24.871], [7.955, 5.708, 29.028], [0.001, 7.294, 30.998], [2.031, 8.537, 30.968], [1.998, 10.0, 29.108], [4.028, 11.244, 24.947], [3.998, 1.179, 26.985], [5.959, 2.774, 27.023], [5.992, 4.121, 24.873], [4.027, 11.251, 29.023], [4.109, 1.294, 30.998], [5.961, 2.774, 30.969], [5.88, 4.236, 29.108], [4.031, 5.709, 24.942], [4.11, 7.065, 27.093], [5.962, 8.524, 27.018], [5.88, 9.775, 24.979], [4.027, 5.704, 29.025], [3.998, 7.178, 30.885], [5.963, 8.531, 30.969], [5.992, 9.887, 28.995]]}, "superlattice_after_relaxing": {"cell_A": [[7.992, 0.0, 0.0], [0.0, 11.302, 0.0], [0.0, 0.0, 32.003]], "symbols": ["Mg", "S", "Mg", "S", "Mg", "S", "Mg", "S", "Mg", "S", "Mg", "S", "Mg", "S", "Mg", "S", "Mg", "S", "Mg", "S", "Mg", "S", "Mg", "S", "Mg", "S", "Mg", "S", "Mg", "S", "Mg", "S", "Mg", "S", "Mg", "S", "Mg", "S", "Mg", "S", "Mg", "S", "Mg", "S", "Mg", "S", "Mg", "S", "Mg", "S", "Mg", "S", "Mg", "S", "Mg", "S", "Mg", "S", "Mg", "S", "Mg", "S", "Mg", "S", "In", "P", "In", "P", "Al", "P", "In", "P", "In", "P", "In", "P", "In", "P", "Al", "P", "Al", "P", "In", "P", "Al", "P", "Al", "P", "In", "P", "Al", "P", "Al", "P", "Al", "P", "In", "P", "In", "P", "Al", "P", "In", "P", "In", "P", "In", "P", "In", "P", "Al", "P", "Al", "P", "In", "P", "Al", "P", "Al", "P", "In", "P", "Al", "P", "Al", "P", "Al", "P"], "positions_A": [[-0.015, 11.243, 0.932], [0.001, 1.303, 2.963], [1.995, 2.717, 2.978], [1.998, 4.218, 1.05], [0.0, 11.191, 4.951], [-0.001, 1.303, 6.939], [1.999, 2.708, 6.951], [1.998, 4.128, 4.968], [-0.001, 11.188, 8.93], [-0.001, 1.31, 10.912], [2.0, 2.711, 10.914], [2.0, 4.134, 8.931], [0.0, 11.187, 12.898], [-0.002, 1.321, 14.878], [2.007, 2.718, 14.908], [2.005, 4.116, 12.902], [-0.007, 5.633, 0.963], [-0.009, 6.962, 3.013], [1.998, 8.347, 2.949], [2.007, 9.809, 0.953], [-0.002, 5.532, 4.979], [-0.002, 6.963, 6.954], [1.999, 8.369, 6.925], [1.999, 9.784, 4.927], [-0.001, 5.541, 8.94], [-0.0, 6.95, 10.932], [1.999, 8.359, 10.903], [1.999, 9.783, 8.916], [0.001, 5.524, 12.923], [-0.007, 7.047, 14.842], [2.013, 8.429, 14.883], [2.0, 9.802, 12.866], [4.008, 11.25, 0.942], [3.993, 1.309, 2.97], [5.994, 2.706, 2.923], [5.988, 4.14, 0.902], [3.995, 11.195, 4.96], [3.997, 1.299, 6.959], [5.992, 2.712, 6.923], [5.993, 4.12, 4.919], [3.997, 11.192, 8.961], [3.997, 1.303, 10.965], [5.993, 2.714, 10.905], [5.992, 4.129, 8.913], [3.997, 11.185, 12.965], [4.009, 1.253, 15.039], [5.993, 2.72, 14.898], [5.989, 4.119, 12.896], [3.998, 5.64, 0.914], [4.003, 6.958, 2.976], [5.992, 8.358, 2.949], [5.982, 9.783, 0.929], [3.997, 5.535, 4.955], [3.998, 6.959, 6.938], [5.992, 8.374, 6.932], [5.992, 9.788, 4.931], [3.998, 5.544, 8.931], [3.997, 6.952, 10.926], [5.994, 8.363, 10.928], [5.993, 9.779, 8.932], [3.997, 5.528, 12.916], [4.002, 7.011, 14.86], [5.977, 8.447, 14.939], [5.993, 9.8, 12.903], [7.976, 11.254, 17.07], [0.004, 1.423, 19.119], [2.038, 2.904, 18.997], [1.997, 4.243, 16.867], [7.96, 11.371, 21.043], [7.884, 1.524, 22.898], [2.034, 2.888, 22.962], [2.102, 4.468, 20.985], [7.972, 5.697, 17.027], [7.893, 7.305, 18.958], [2.041, 8.662, 19.043], [2.112, 9.943, 16.869], [7.954, 5.827, 21.017], [-0.0, 7.402, 22.998], [2.028, 8.649, 22.989], [1.997, 10.113, 21.133], [4.004, 11.293, 17.02], [3.991, 1.299, 19.001], [5.953, 2.893, 19.054], [5.995, 4.192, 16.895], [4.027, 11.362, 21.03], [4.11, 1.412, 22.995], [5.962, 2.891, 22.99], [5.879, 4.357, 21.135], [4.015, 5.691, 17.068], [4.107, 7.184, 19.109], [5.96, 8.652, 19.029], [5.87, 9.874, 17.01], [4.025, 5.822, 21.043], [3.996, 7.293, 22.902], [5.965, 8.643, 22.985], [5.994, 9.995, 21.015], [7.957, 11.365, 24.982], [0.004, 1.4, 27.136], [2.038, 2.888, 27.062], [1.997, 4.346, 25.013], [7.957, 11.375, 29.076], [7.871, 1.476, 30.967], [2.013, 2.813, 30.901], [2.1, 4.49, 29.03], [7.954, 5.819, 24.975], [7.888, 7.302, 27.014], [2.038, 8.652, 27.078], [2.105, 9.999, 24.919], [7.953, 5.847, 29.068], [0.001, 7.318, 31.115], [2.009, 8.567, 30.983], [1.997, 10.106, 29.18], [4.027, 11.358, 24.964], [3.996, 1.286, 26.994], [5.959, 2.882, 27.075], [5.992, 4.231, 24.925], [4.03, 11.364, 29.028], [4.116, 1.435, 30.944], [5.975, 2.863, 30.954], [5.886, 4.37, 29.144], [4.031, 5.82, 24.985], [4.112, 7.18, 27.13], [5.963, 8.641, 27.049], [5.88, 9.892, 25.014], [4.031, 5.847, 29.081], [3.996, 7.248, 30.982], [5.985, 8.555, 30.945], [5.996, 9.989, 29.032]]}, "run_times": ["r²SCAN+rVV10 relaxation of a strained layer in VASP, 2 runs (4 to 32 atoms): 64 to 1,237 s each on 16 vCPUs (AMD EPYC, Intel Xeon).", "r²SCAN and HSE06 levels of a strained layer in VASP, 2 runs (4 to 32 atoms): 69 to 1,017 s each on 16 vCPUs (AMD EPYC, Intel Xeon).", "r²SCAN levels of a strained layer, without and with spin–orbit coupling, in VASP, 2 runs (4 to 32 atoms): 46 to 314 s each on 16 vCPUs (AMD EPYC).", "r²SCAN relaxation of the superlattice in VASP (128 atoms): 3,588 s on 60 vCPUs (AMD EPYC)."]}